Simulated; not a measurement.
{"stack_from_the_bottom_up": "RuAl(110) | 4 atomic planes of Mo2N(001) | RuAl(110)", "subject": "The electrical resistance and the adhesion of a thin crystalline layer between two conductors, as at the floor of a via in a chip's wiring.", "series": ["Conductors on both sides of 4 atomic planes of Mo2N(001) (what changes is the conductor, and with it the match of the lattices)", "Liners between two crystals of RuAl(110) (what changes is the liner, which is one sheet, a film of about 1 nm, or a few such films)"], "method": {"structure": "Plane-wave PAW r²SCAN in our DFT code, at 0 K, with a smooth cutoff centred on 510 eV and no spin–orbit coupling. The slab has 200 atoms and 89 Å², with vacuum beyond it and a dipole correction. Its crystals share one plane lattice, at which each bulk was relaxed along the normal. Each lead's outer planes keep that bulk's spacing, and the upper ones move as one block. The rest was relaxed with 10 k-points in the plane and 0.2 eV of Gaussian smearing, without spin.", "search": "The learned potentials PET-MAD-XS and PET-MAD proposed forms, in 360 relaxations and short anneals. Those varied each crystal's translation and twin, and the number of each lead's atoms at its face (by whole formula units), which come from or go to its bulk. 2 of 2 independent searches ended within 0.01 J/m² of PET-MAD's lowest. r²SCAN relaxed 6 forms, and the lowest that kept both leads' crystals whole is given. The faces, their terminations and orientation, and the repeat were chosen, and not searched. The interfaces were kept sharp, so mixing and reaction weren't tried.", "resistance": "Landauer transmission at zero bias between two semi-infinite perfect crystals, from plane-wave PAW DFT in our DFT code, in r²SCAN, PBEsol and LAK (the meta-GGA of Lebeda, Aschebrock and Kümmel), all on one structure. The junction's potential comes from a slab of 340 atoms, with about 15 Å or more of each crystal, k-points that span 38 Å or more, a Gaussian smearing of 0.1 eV and no search for lower electronic states. Each crystal's potential comes from a bulk run of its own. The plane waves fade out smoothly around 510 eV in r²SCAN, 480 eV in PBEsol and 570 eV in LAK. The conductance per area, G, is averaged over the electrons' energies at 300 K, with the atoms at rest, and is summed over 68 inequivalent k-points in r²SCAN, on a fixed mesh of 22×6. With G₁ and G₂ the perfect crystals' ballistic conductances, the specific resistance is 1/G − (1/G₁ + 1/G₂)/2, a formula that takes the arriving electrons' directions to be randomised. 1 fΩ m² is 10⁻¹⁵ Ω m².", "adhesion": "The work of adhesion parts two materials. A bare lead is left with a perfect, pure face, for which any atoms come from or go to its bulk, and a film stays on its other side. The stack has the same layers from both ends, so only its upper side was parted. Each half keeps the stack's plane lattice, and was shaken and relaxed by r²SCAN, with no search for reconstructions. The energies are single points with 18 k-points and 0.15 eV of smearing, extrapolated to none, each with a search for lower electronic states, which tries other magnetic orders in r²SCAN only. PBEsol and RPBE use r²SCAN's structures, scaled evenly to their own mean volume of the two leads."}, "checks_and_errors": {"resistance": "This method missed its lab check. On sharp joins of 27 pairs of elemental metals, the main method differed from the resistances measured in cold, mostly sputtered multilayers by a factor of 1.8 on average, with 16 too high, and several off by over threefold. A magnet counted by a quarter of the sum of its two spins' resistances. Without the 4 pairs that mix most in those samples the mean factor was 1.6. Where two pairs' measurements differ by over 75%, it ordered them rightly 83% of the time. Through a layer of h-BN it was many orders of magnitude under the one measurement, whose transferred sheet may not have been in clean contact. We found no usable measurement for a conducting liner, a residue or a compound's join. As a second code, SIESTA with TBtrans repeated 88 of our smaller junctions in PBEsol, on the same structures and by the same formula. Of those, 53 had a liner or residue, and 81 were drawn at random. It gave no result on 2 more. It hadn't finished 2 more. Our DFT code's whole resistance differed from SIESTA's by a median 1.9%, and by at most 17%.", "adhesion": "Works of adhesion missed our lab check, on 12 similar pairs, nearly all with Cu. Clean cells at 0 K differed from the measurements, most of which were made hot, by 99% of their size on average (10 too high).", "our_tests_of_these_stacks": "In 12 stacks, longer leads with refined k-points moved the resistance by under 4%, but by 9% through graphene. In eight, denser k-points moved the work by under 1%. Relaxing 4 Å more of each lead moved the work by up to 3%, and the resistance by up to 4% in six joins and by 5, 9 and 21% through three crystalline films. In 11 such stacks drawn at random, a search of twice the effort from another seed found a form over 0.01 J/m² lower once, by 0.08 J/m². The match matters more: Mo(001) | TiN(001) | Mo(001) had about three times the resistance and twice the adhesion with Mo[100] along TiN[110], atom for atom, as with their cube axes aligned, at 8:9 cells. ", "limits": "The film has no vacancies or grain boundaries, and its atoms are at rest, so it lacks a real film's own resistivity, and its resistance needn't rise with its thickness. A real liner is often amorphous, off its formula or oxidised. A small repeat has no widely spaced misfit dislocations, and fixes the crystals' orientation and strain."}, "layers_in_r²SCAN": {"lower RuAl": {"crystal": "CsCl type", "surface_cells": 7, "principal_strains_in_the_plane_percent": [0.6, 0.3], "strain_along_the_normal_percent": -0.3}, "Mo2N": {"crystal": "fcc metal with ordered N in half of its octahedral holes", "surface_cells": 5, "principal_strains_in_the_plane_percent": [-0.6, -1.2], "height_from_its_lowest_atom_to_its_highest_A": 6.48, "mean_and_largest_distance_of_an_atom_from_its_crystal's_site_A": [0.12, 0.33], "least_angle_between_its_closest_rows_of_metal_atoms_and_those_of_the_crystal_below_deg": 9}, "upper RuAl": {"crystal": "CsCl type", "surface_cells": 7, "principal_strains_in_the_plane_percent": [0.6, 0.3], "strain_along_the_normal_percent": -0.3, "least_angle_between_its_closest_rows_of_metal_atoms_and_those_of_the_crystal_below_deg": 9}, "atoms_added_to_the_lower_and_the_upper_lead's_perfect_face": [0, 0]}, "resistance": {"by_method": {"r²SCAN": {"specific_resistance_fOhm_m2": 3.74, "conductance_per_fOhm_m2": 0.2238, "perfect_crystal's_ballistic_conductance_per_fOhm_m2": 1.36, "percent_of_channels_reflected": 83.6, "change_in_the_resistance_on_every_other_k_point_percent": 0.4}, "PBEsol": {"specific_resistance_fOhm_m2": 3.43, "conductance_per_fOhm_m2": 0.2404, "perfect_crystal's_ballistic_conductance_per_fOhm_m2": 1.37, "percent_of_channels_reflected": 82.4, "change_in_the_resistance_on_every_other_k_point_percent": -0.2}, "LAK": {"specific_resistance_fOhm_m2": 4.04, "conductance_per_fOhm_m2": 0.2092, "perfect_crystal's_ballistic_conductance_per_fOhm_m2": 1.35, "percent_of_channels_reflected": 84.5, "change_in_the_resistance_on_every_other_k_point_percent": 0.6}}, "range_across_methods_as_percent_of_their_mean": 16.4, "what_it_adds_to_a_via_of_10_by_10_nm_in_r²SCAN_ohm": 37.4}, "adhesion": {"Mo2N | upper RuAl": {"work_of_adhesion_J_m2": {"r²SCAN": 3.26, "PBEsol": 3.43, "RPBE": 2.58}, "work_functions_of_the_parted_faces_in_r²SCAN_eV": {"lower half": 3.67, "upper half": 4.78}}}, "other_low_forms": [{"r²SCAN_energy_over_the_given_form_J_m2": 0.028, "r²SCAN_specific_resistance_fOhm_m2": 4.13}], "with_copper_for_comparison": {"Cu(111) | 4 atomic planes of Mo2N(001) | Cu(111)": {"specific_resistance_fOhm_m2": {"r²SCAN": 2.49, "PBEsol": 2.43, "LAK": 2.53}, "work_of_adhesion_J_m2": {"r²SCAN": 2.37, "PBEsol": 2.6, "RPBE": 1.74}}}, "bonds_and_charges_in_r²SCAN": {"lower RuAl | Mo2N": {"spacing_of_the_two_first_layers_A": 2.32, "their_ranges_of_heights_A": [0.63, 0.49], "pairs_of_the_two_materials": {"Al-N": {"shortest_A": 3.36}, "Al-Mo": {"shortest_A": 2.55, "within_3.19_A": {"per_nm2": 14.6, "mean_A": 2.91}}, "Ru-N": {"shortest_A": 2.13, "within_2.59_A": {"per_nm2": 4.5, "mean_A": 2.21}}, "Ru-Mo": {"shortest_A": 2.28, "within_3.48_A": {"per_nm2": 24.7, "mean_A": 2.96}}}, "atoms_at_the_interface": {"lower RuAl": {"Al": {"atoms": 7, "mean_bader_charge_e": 1.93, "mean_hirshfeld_moment_muB": 0.0}, "Ru": {"atoms": 7, "mean_bader_charge_e": -1.62, "mean_hirshfeld_moment_muB": 0.01}}, "Mo2N": {"Mo": {"atoms": 10, "mean_bader_charge_e": 0.71, "mean_hirshfeld_moment_muB": 0.0}, "N": {"atoms": 5, "mean_bader_charge_e": -1.51, "mean_hirshfeld_moment_muB": 0.0}}}}, "Mo2N | upper RuAl": {"spacing_of_the_two_first_layers_A": 2.32, "their_ranges_of_heights_A": [0.49, 0.63], "pairs_of_the_two_materials": {"N-Al": {"shortest_A": 3.36}, "N-Ru": {"shortest_A": 2.13, "within_2.59_A": {"per_nm2": 4.5, "mean_A": 2.21}}, "Mo-Al": {"shortest_A": 2.55, "within_3.19_A": {"per_nm2": 14.6, "mean_A": 2.91}}, "Mo-Ru": {"shortest_A": 2.28, "within_3.48_A": {"per_nm2": 24.7, "mean_A": 2.96}}}, "atoms_at_the_interface": {"Mo2N": {"Mo": {"atoms": 10, "mean_bader_charge_e": 0.71, "mean_hirshfeld_moment_muB": 0.0}, "N": {"atoms": 5, "mean_bader_charge_e": -1.51, "mean_hirshfeld_moment_muB": 0.0}}, "upper RuAl": {"Ru": {"atoms": 7, "mean_bader_charge_e": -1.62, "mean_hirshfeld_moment_muB": 0.01}, "Al": {"atoms": 7, "mean_bader_charge_e": 1.93, "mean_hirshfeld_moment_muB": 0.0}}}}, "the leads' deeper relaxed planes": {"lower RuAl": {"Al": {"atoms": 14, "mean_bader_charge_e": 2.1, "mean_hirshfeld_moment_muB": 0.0}, "Ru": {"atoms": 14, "mean_bader_charge_e": -2.22, "mean_hirshfeld_moment_muB": 0.02}}, "upper RuAl": {"Ru": {"atoms": 14, "mean_bader_charge_e": -2.22, "mean_hirshfeld_moment_muB": 0.02}, "Al": {"atoms": 14, "mean_bader_charge_e": 2.1, "mean_hirshfeld_moment_muB": 0.0}}}, "net_bader_charge_e_per_nm2": {"lower RuAl": 0.5, "Mo2N": -1.0, "upper RuAl": 0.5}}, "notes": ["r²SCAN found moments of up to 0.4 μB in the stack, 0.4 μB in the lower half and 0.4 μB in the upper half, counting the slab's far faces. The other methods' single points lost them, so those moments may be an artefact of r²SCAN."], "structure": {"about": "The relaxed slab. Its first 28 atoms and its next 28 are perfect crystal, which the lower and the upper lead continue.", "cell_A": [[4.2306, 0.0, 0.0], [0.0, 21.0118, 0.0], [0.0, 0.0, 41.0]], "atoms_A": [["Al", 2.115, 19.511, 8.602], ["Al", 2.115, 16.509, 8.602], ["Al", 2.115, 13.508, 8.602], ["Al", 2.115, 10.506, 8.602], ["Al", 2.115, 7.504, 8.602], ["Al", 2.115, 4.503, 8.602], ["Al", 2.115, 1.501, 8.602], ["Ru", 0.0, 0.0, 8.602], ["Ru", 0.0, 18.01, 8.602], ["Ru", 0.0, 15.008, 8.602], ["Ru", 0.0, 12.007, 8.602], ["Ru", 0.0, 9.005, 8.602], ["Ru", 0.0, 6.003, 8.602], ["Ru", 0.0, 3.002, 8.602], ["Al", 0.0, 19.511, 6.5], ["Al", 0.0, 16.509, 6.5], ["Al", 0.0, 13.508, 6.5], ["Al", 0.0, 10.506, 6.5], ["Al", 0.0, 7.504, 6.5], ["Al", 0.0, 4.503, 6.5], ["Al", 0.0, 1.501, 6.5], ["Ru", 2.115, 0.0, 6.5], ["Ru", 2.115, 18.01, 6.5], ["Ru", 2.115, 15.008, 6.5], ["Ru", 2.115, 12.007, 6.5], ["Ru", 2.115, 9.005, 6.5], ["Ru", 2.115, 6.003, 6.5], ["Ru", 2.115, 3.002, 6.5], ["Ru", 2.114, 18.565, 31.933], ["Ru", 2.114, 0.554, 31.933], ["Ru", 2.114, 3.556, 31.933], ["Ru", 2.114, 6.558, 31.933], ["Ru", 2.114, 9.56, 31.933], ["Ru", 2.114, 12.561, 31.933], ["Ru", 2.114, 15.563, 31.933], ["Al", -0.001, 20.065, 31.933], ["Al", -0.001, 2.055, 31.933], ["Al", -0.001, 5.057, 31.933], ["Al", -0.001, 8.059, 31.933], ["Al", -0.001, 11.06, 31.933], ["Al", -0.001, 14.062, 31.933], ["Al", -0.001, 17.064, 31.933], ["Ru", -0.001, 18.565, 34.035], ["Ru", -0.001, 0.554, 34.035], ["Ru", -0.001, 3.556, 34.035], ["Ru", -0.001, 6.558, 34.035], ["Ru", -0.001, 9.56, 34.035], ["Ru", -0.001, 12.561, 34.035], ["Ru", -0.001, 15.563, 34.035], ["Al", 2.114, 20.065, 34.035], ["Al", 2.114, 2.055, 34.035], ["Al", 2.114, 5.057, 34.035], ["Al", 2.114, 8.059, 34.035], ["Al", 2.114, 11.06, 34.035], ["Al", 2.114, 14.062, 34.035], ["Al", 2.114, 17.064, 34.035], ["Al", 0.0, 19.454, 14.697], ["Al", 0.0, 16.574, 14.726], ["Al", 0.0, 13.542, 15.0], ["Al", 0.0, 10.409, 14.904], ["Al", 0.0, 7.509, 14.565], ["Al", 0.0, 4.593, 14.899], ["Al", 0.0, 1.456, 14.992], ["Ru", 2.115, 20.906, 15.074], ["Ru", 2.115, 18.018, 14.746], ["Ru", 2.116, 15.105, 15.099], ["Ru", 2.115, 11.989, 15.191], ["Ru", 2.116, 8.903, 14.922], ["Ru", 2.116, 6.11, 14.893], ["Ru", 2.115, 3.008, 15.184], ["Al", 2.115, 19.587, 12.701], ["Al", 2.115, 16.43, 12.716], ["Al", 2.115, 13.496, 12.893], ["Al", 2.116, 10.537, 12.855], ["Al", 2.116, 7.512, 12.661], ["Al", 2.115, 4.466, 12.846], ["Al", 2.115, 1.51, 12.885], ["Ru", 0.0, 0.038, 12.836], ["Ru", 0.0, 18.005, 12.695], ["Ru", 0.0, 14.971, 12.853], ["Ru", 0.0, 12.014, 12.923], ["Ru", 0.0, 9.058, 12.739], ["Ru", 0.0, 5.951, 12.741], ["Ru", 0.0, 2.992, 12.917], ["Al", 0.0, 19.552, 10.672], ["Al", 0.0, 16.463, 10.674], ["Al", 0.0, 13.487, 10.726], ["Al", 0.0, 10.555, 10.693], ["Al", 0.0, 7.505, 10.667], ["Al", 0.0, 4.456, 10.692], ["Al", 0.0, 1.523, 10.72], ["Ru", 2.115, 0.038, 10.691], ["Ru", 2.115, 18.007, 10.681], ["Ru", 2.115, 14.969, 10.697], ["Ru", 2.115, 12.015, 10.736], ["Ru", 2.116, 9.038, 10.679], ["Ru", 2.115, 5.973, 10.681], ["Ru", 2.115, 2.994, 10.732], ["Mo", 2.117, 9.585, 17.222], ["Mo", 2.117, 5.379, 17.151], ["Mo", 2.119, 1.238, 17.197], ["Mo", 2.118, 17.963, 17.026], ["Mo", 2.117, 13.718, 17.192], ["N", 2.116, 7.472, 17.517], ["N", 2.115, 3.309, 17.293], ["N", 2.116, 20.107, 17.227], ["N", 2.116, 15.849, 17.248], ["N", 2.115, 11.655, 17.31], ["Mo", 0.0, 7.485, 17.117], ["Mo", 0.001, 3.293, 17.299], ["Mo", 0.0, 20.178, 17.247], ["Mo", 0.001, 15.811, 17.275], ["Mo", 0.0, 11.696, 17.32], ["Mo", 0.001, 9.606, 19.108], ["Mo", 0.001, 5.35, 19.064], ["Mo", 0.001, 1.171, 19.089], ["Mo", 0.001, 17.973, 18.931], ["Mo", 0.001, 13.785, 19.106], ["N", 2.116, 9.58, 19.441], ["N", 2.116, 5.4, 19.334], ["N", 2.116, 1.194, 19.332], ["N", 2.116, 17.988, 19.293], ["N", 2.117, 13.768, 19.312], ["Mo", 2.117, 7.513, 19.504], ["Mo", 2.115, 3.299, 19.442], ["Mo", 2.116, 20.086, 19.339], ["Mo", 2.116, 15.899, 19.371], ["Mo", 2.116, 11.644, 19.476], ["Mo", 0.001, 7.49, 21.198], ["Mo", 0.002, 3.266, 21.092], ["Mo", 0.0, 20.062, 21.032], ["Mo", 0.001, 15.932, 21.059], ["Mo", 0.0, 11.677, 21.163], ["N", 0.001, 5.37, 21.203], ["N", 0.001, 1.165, 21.202], ["N", 0.001, 17.997, 21.093], ["N", 0.0, 13.809, 21.223], ["N", 0.001, 9.588, 21.242], ["Mo", 2.116, 5.394, 21.447], ["Mo", 2.116, 1.215, 21.471], ["Mo", 2.116, 17.97, 21.428], ["Mo", 2.116, 13.792, 21.429], ["Mo", 2.117, 9.604, 21.604], ["Mo", 2.116, 7.4, 23.289], ["Mo", 2.115, 3.272, 23.237], ["Mo", 2.116, 20.093, 23.418], ["Mo", 2.116, 15.88, 23.214], ["Mo", 2.116, 11.766, 23.26], ["N", -0.001, 7.47, 23.308], ["N", 0.0, 3.256, 23.242], ["N", 0.0, 20.104, 23.019], ["N", 0.0, 15.921, 23.225], ["N", 0.0, 11.728, 23.287], ["Mo", 0.001, 5.326, 23.338], ["Mo", 0.002, 1.186, 23.384], ["Mo", 0.002, 17.992, 23.313], ["Mo", 0.003, 13.858, 23.343], ["Mo", 0.002, 9.617, 23.509], ["Ru", 0.0, 18.667, 25.614], ["Ru", -0.001, 0.448, 25.641], ["Ru", -0.001, 3.551, 25.351], ["Ru", 0.0, 6.664, 25.463], ["Ru", -0.001, 9.549, 25.788], ["Ru", -0.001, 12.465, 25.434], ["Ru", -0.001, 15.582, 25.345], ["Al", 2.115, 20.061, 25.971], ["Al", 2.115, 1.965, 25.635], ["Al", 2.115, 5.102, 25.543], ["Al", 2.114, 8.115, 25.841], ["Al", 2.114, 10.995, 25.806], ["Al", 2.115, 14.029, 25.534], ["Al", 2.115, 17.161, 25.633], ["Ru", 2.114, 18.512, 27.797], ["Ru", 2.114, 0.607, 27.794], ["Ru", 2.115, 3.565, 27.618], ["Ru", 2.114, 6.519, 27.701], ["Ru", 2.114, 9.566, 27.84], ["Ru", 2.114, 12.598, 27.681], ["Ru", 2.114, 15.555, 27.612], ["Al", -0.001, 20.058, 27.874], ["Al", -0.001, 2.092, 27.688], ["Al", -0.001, 5.048, 27.65], ["Al", -0.001, 7.983, 27.835], ["Al", -0.001, 11.14, 27.817], ["Al", -0.001, 14.073, 27.642], ["Al", -0.001, 17.032, 27.681], ["Ru", -0.001, 18.531, 29.856], ["Ru", -0.001, 0.585, 29.855], ["Ru", -0.001, 3.564, 29.804], ["Ru", -0.001, 6.52, 29.845], ["Ru", -0.001, 9.563, 29.854], ["Ru", -0.001, 12.6, 29.837], ["Ru", -0.001, 15.555, 29.8], ["Al", 2.114, 20.065, 29.868], ["Al", 2.115, 2.102, 29.843], ["Al", 2.114, 5.034, 29.815], ["Al", 2.114, 8.018, 29.864], ["Al", 2.114, 11.107, 29.861], ["Al", 2.114, 14.082, 29.809], ["Al", 2.114, 17.015, 29.843]]}, "run_times": ["r²SCAN relaxation of a bulk crystal, in our DFT code (2 atoms): 8 s on 16 vCPUs (AMD EPYC).", "r²SCAN relaxation of a bulk crystal, in our DFT code (6 atoms): 15 s on 8 vCPUs (AMD EPYC).", "r²SCAN relaxation of the bulk crystals on their common plane lattice, in our DFT code (6 atoms): 260 s on 16 vCPUs (Intel Xeon).", "search for the stack's forms with the learned potentials PET-MAD-XS and PET-MAD, 2 runs (200 atoms): 783 to 897 s each on 16 vCPUs (Intel Xeon).", "r²SCAN relaxation of the stack, in our DFT code, 6 runs (200 atoms): 458 to 2,162 s each on 32 vCPUs (AMD EPYC, Intel Xeon).", "r²SCAN single point, in our DFT code, 2 runs (200 atoms): 157 to 161 s each on one H100.", "r²SCAN relaxation of one of the parted halves, in our DFT code (130 atoms): 865 s on 32 vCPUs (Intel Xeon).", "r²SCAN single point, in our DFT code (130 atoms): 1,952 s on 32 vCPUs (AMD EPYC).", "PBEsol relaxation of a bulk crystal, in our DFT code (2 atoms): 12 s on 16 vCPUs (AMD EPYC).", "PBEsol single point, in our DFT code, 2 runs (130 to 200 atoms): 37 to 38 s each on one H100.", "RPBE relaxation of a bulk crystal, in our DFT code (2 atoms): 10 s on 16 vCPUs (AMD EPYC).", "RPBE single point, in our DFT code, 2 runs (130 to 200 atoms): 29 to 47 s each on one H100.", "r²SCAN relaxation of one of the parted halves, in our DFT code, 2 runs (70 atoms): 89 to 265 s each on 16 vCPUs (AMD EPYC, Intel Xeon).", "r²SCAN single point, in our DFT code, 2 runs (70 atoms): 1,401 to 2,212 s each on 16 vCPUs (AMD EPYC, Intel Xeon).", "PBEsol single point, in our DFT code (70 atoms): 217 s on 16 vCPUs (AMD EPYC).", "RPBE single point, in our DFT code (70 atoms): 325 s on 16 vCPUs (AMD EPYC).", "r²SCAN transmission in our DFT code, 2 runs (340 atoms): 189 to 192 s each on one H100.", "PBEsol transmission in our DFT code (340 atoms): 174 s on one H100.", "LAK transmission in our DFT code (340 atoms): 229 s on one H100."]}